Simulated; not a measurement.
{"formula": "Zn3Al2Te6", "space_group": "R3", "property": "relaxed structure and formation energy", "method": {"name": "r²SCAN+rVV10", "program": "dft", "known_error": "On compounds with a large volume per atom in our tests, it missed measured formation enthalpies by 0.06 eV per atom and volumes by 1.7% on average. Its competing phases and elements may have used one too. Put on one zero, their energies agreed within 0.13 meV per atom in nine of ten, but about one magnetic run in fifty ended in another state."}, "notes": ["A learned potential took the relaxation's first steps, and DFT finished it. No distortion of lower symmetry was looked for, except any that an order of spins or orbitals brings, so the crystal may be unstable against one.", "The values with spin–orbit coupling rest on a further run, with no atom moved. All the others leave it out.", "The hull is built from a list of measured and predicted phases of these elements, in the same method. Most of those were relaxed by a learned potential and then loosely by DFT, which in a few left the potential's cell as it was.", "A label such as Al1 counts that element's sites, in the structure's order.", "The formation energy is relative to hcp Zn, fcc Al and trigonal Te.", "Our list of phases has no other structure of this formula, so none was compared.", "The gap in r²SCAN+rVV10 is typically 20 to 30% too narrow, by our tests.", "With spin–orbit coupling a gap in r²SCAN+rVV10 is usually too narrow, so it needn't be nearer the real one than the gap without."], "values": {"formation_energy_eV_per_atom": -0.527, "energy_above_hull_meV_per_atom": 19, "cohesive_energy_eV_per_atom": 3.03, "band_gap_eV": 2.16, "gap_is_direct": false, "least_direct_gap_eV": 2.17, "density_g_per_cm3": 5.15, "volume_Å3_per_atom": 29.78, "magnetic_order": "none", "formation_energy_with_spin_orbit_eV_per_atom": -0.517, "band_gap_with_spin_orbit_eV": 1.86, "least_direct_gap_with_spin_orbit_eV": 1.94, "dimensions_of_bonding": 3, "is_polar": true, "nearest_neighbours_Å": {"Zn–Te": 2.56, "Al–Te": 2.63}, "neighbours": {"Zn": "4 Te at 2.56 to 2.70 Å [ZnTe₄ tetrahedron, angles 104 to 120°]", "Al1 and Al2": "4 Te at 2.63 to 2.65 Å [AlTe₄ tetrahedron]", "Te1 and Te2": "1 Al at 2.65 Å and 3 Zn at 2.66 to 2.70 Å", "Te3": "3 Zn at 2.56 Å", "Te4": "2 Al at 2.63 Å and 1 Zn at 2.65 Å"}, "shortest_distances_of_other_pairs_Å": {"Zn–Zn": 3.99}, "lowest_mixture_of_other_formulas": [{"formula": "ZnAl2Te4", "space_group": "I-4", "share_of_atoms": 0.636, "formation_energy_eV_per_atom": -0.552, "structure_is_from": "the Materials Project"}, {"formula": "ZnTe", "space_group": "F-43m", "share_of_atoms": 0.364, "formation_energy_eV_per_atom": -0.534, "structure_is_from": "the Materials Project"}], "energy_above_that_mixture_meV_per_atom": 19}, "structure": {"cell": {"a": 7.369, "c": 20.896}, "sites": [["Zn", "9b", 0.0055, 0.3155, 0], ["Al", "3a", 0, 0, 0.1639], ["Al", "3a", 0, 0, 0.4994], ["Te", "3a", 0, 0, 0.2908], ["Te", "3a", 0, 0, 0.6264], ["Te", "3a", 0, 0, 0.9464], ["Te", "9b", 0.0126, 0.3449, 0.4595]], "relaxed_in": "r²SCAN+rVV10", "before_relaxation": {"source": "a calculated one, made by putting other elements into a structure from the Materials Project or the Crystallography Open Database and relaxing it with the learned potential PET-OMat", "space_group": "R3", "cell": {"a": 7.502, "c": 21.155}, "sites": [["Zn", "9b", 0.0059, 0.3142, 0], ["Al", "3a", 0, 0, 0.1645], ["Al", "3a", 0, 0, 0.5002], ["Te", "3a", 0, 0, 0.2911], ["Te", "3a", 0, 0, 0.6271], ["Te", "3a", 0, 0, 0.9464], ["Te", "9b", 0.0084, 0.3405, 0.4601]]}}, "notes_on_the_results": {"notes": ["Through its 4 Te, Zn shares corners with 6 Zn (Zn–Te–Zn 102 to 111°) and 4 Al. Through its 4 Te, each Al shares corners with 6 Zn and 3 Al (Al–Te–Al 108°).", "No moments survive from a start with parallel spins.", "The band gap is indirect, from a point near k = (0.06, 0.02, 0) to Γ. At their nearest, the two edges' k-points lie 0.08 Å⁻¹ apart. The least direct gap lies at Γ. Here k is in the reciprocal axes of the conventional cell."]}, "run_times": {"relaxation_and_ground_state": ["The learned potential PET-MAD, first guess at the structure, which DFT may not use (11 atoms): 10 s on 4 vCPUs (AMD EPYC).", "r²SCAN+rVV10 single point, 3 runs (11 atoms): from 9 s (3×3×3 k-mesh, spin-polarised) to 32 s (5×5×5 k-mesh) on 4 vCPUs, summing to 52 s.", "r²SCAN+rVV10 relaxation (11 atoms, 3×3×3 k-mesh, 6 steps): 6 s on 16 vCPUs (AMD EPYC).", "r²SCAN+rVV10 single point with band energies, 3 runs (11 atoms, 3×3×3 k-mesh): from 19 s (bands at 51 k-points) to 25 s (bands at 15 k-points) on 4 vCPUs, summing to 63 s.", "r²SCAN+rVV10+SOC single point with band energies (11 atoms, 25 k-points, bands at 10 k-points): 65 s on 4 vCPUs (Intel Xeon Platinum 8259CL).", "r²SCAN+rVV10+SOC single point with band energies (11 atoms, 25 k-points, with a search for the band edges over many further k-points): 3 s on one H100 GPU.", "Together these used 14 vCPU-minutes and 3 s of an H100."]}}